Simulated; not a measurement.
{"defect": "N in place of O", "place": "1.7 Å from the electrode's outer plane at interface 1", "stack": "monoclinic HfO₂(010) between Mo(110) electrodes with 5.6 more O per nm²", "series": ["N in place of O, in a stack of monoclinic HfO₂(010) between Mo(110) electrodes with 5.6 more O per nm², by its depth", "Impurities in place of O at interface 1, in a stack of monoclinic HfO₂(010) between Mo(110) electrodes with 5.6 more O per nm², by the element", "N in place of O at the interface, for monoclinic HfO₂ between electrodes, by the electrode"], "model": "The clean cell has 255 atoms and an area of 107 Å², with sides of 10.6 and 10.2 Å. It repeats the electrode and the oxide with no vacuum, so it's a shorted capacitor with two interfaces, whose outer planes of metal are 21.5 Å apart. The electrode is 5 atomic planes of bcc Mo(110). It's strained by +2.5% and −1.0% in the plane, to fit the oxide, which has r²SCAN's lattice. The oxide has 6 O atoms beyond its formula for each interface. From interface 1 to 2, its planes of 8 cations have 14, 16, 16, 16, 16, 16, 16 and 14 O atoms before, between and after them. The learned potential PET-MAD annealed its faces from 2200 K, with springs that kept the electrode whole and the layers from mixing. r²SCAN took the lowest of 3 such stacks, tried 14 local disturbances on it (none of the last round lowered it by over 0.06 eV), and relaxed its atoms and period. It is one model, and a real interface has many structures.", "method": "Plane-wave PAW DFT, with waves that fade out about a cutoff of 510 eV and end at 561, a shifted 2×2×1 k-mesh and 0.2 eV of Gaussian smearing, extrapolated to none. The meta-GGA r²SCAN relaxed all the atoms. The screened hybrid HSE06, the meta-GGA LAK and the GGA PBEsol are single points on its structures. Each functional's last run had a search for lower electronic states, and a free spin unless a note says otherwise. A hybrid gives the oxide the widest gap of these, and is the least suited to the metal. The learned potential PET-MAD relaxed 15 starts at this site. r²SCAN relaxed 3 of the resulting forms. Before r²SCAN's lowest form was chosen, another learned potential relaxed 64 distortions of the best so far, and r²SCAN relaxed 3 of the new forms that it gave. The lattice is the clean stack's. Every formation energy includes r²SCAN's step to a 4×4×1 mesh, which is −0.03 eV. The oxide's band edges are its bulk's in the same functional, lined up by the potential at its inner atoms. The cell is neutral, so any charge on the defect comes from the electrodes, whose Fermi level sets it. Every value is for this cell's 9.4 × 10¹³ defects per cm², with no correction to a lone defect. Inside the oxide that density favours smaller charges, lowers a positive defect's levels and raises a negative one's. No value has vibrations or temperature.", "known_errors": "Against 10 measured barriers for electrons, in stacks with stoichiometric interfaces, HSE06 was 1.34 eV off on average (42% of their size), mostly too low. That failed our check, as it did no better between like cases than predicting no change. Against 8 measured barriers for electrons, in stacks with oxidised interfaces, HSE06 was 0.80 eV off on average (25% of their size), mostly too low. That failed our check, as it did no better between like cases than predicting no change. A defect's shift of the barrier had the measured sign in 9 of 9 cases in HSE06, as a median over sites, though 7 of those medians were under 0.1 eV. No formation energy or size of a shift was checked. Where this model's barriers differ from a real gate's, a defect inside the oxide can take another charge there, and its energy differs by about its charge times that. In r²SCAN, doubling the cell's area (at one k-point) lowered the formation energies of charged defects inside the oxide by 0.07 to 0.21 eV in HfO₂ (four cases, averaging 3.5% of their mean size) and by 0.4 to 0.5 eV in SiO₂ (three, 23%). It moved two in amorphous Al₂O₃ by −0.1 and +0.7 eV, the second of which had rebuilt the small cell's glass, and two at an interface by up to 0.06 eV. A harder search, from other random starts, agreed within 0.02 eV in 22 of 23 sampled cases, and lowered one O vacancy in a glass by 1.4 eV (23%). Both used only PET-MAD. Further starts from another learned potential lowered 5 of 50 cases by over 0.1 eV, by a median of 0.4 eV (19%) and up to 4.8, and the method says whether this case had those. No search annealed, so a lower form can still be missed, above all in a glass.", "conventions": "A formation energy exchanges atoms with N₂ molecules and O₂ molecules. Edges and peaks count from the Fermi level, and the near atoms' places from the defect, with z rising through the oxide from interface 1 to 2. The barrier runs from the Fermi level to the oxide's conduction edge. The bands' shift fades towards a far electrode because the two are shorted. The barrier's shift follows that of the bands back to the nearer interface, and a positive one raises the electrode's effective work function. A peak is one in the density of Kohn–Sham states on the oxide's atoms near the defect, between −5 and +2.8 eV, and isn't a charge transition level. An orbital of both spins that lay wholly on those atoms would count as two states.", "the_site_in_the_clean_stack_in_r²SCAN": [{"atom": "O79", "bonds_angstrom": ["Mo 2.02", "Hf 2.04", "Hf 2.05"], "bader_charge": -1.29}], "formation_energy_eV": {"HSE06": 3.01, "LAK": 3.1, "r²SCAN": 3.06, "PBEsol": 2.88}, "electron_barrier_of_the_clean_interface_eV": {"HSE06": 1.72, "LAK": 1.47, "r²SCAN": 1.32, "PBEsol": 1.06}, "shift_of_that_barrier_eV": {"HSE06": 0.05, "LAK": 0.04, "r²SCAN": 0.05, "PBEsol": 0.04}, "agreement_of_the_functionals": {"formation_energy": "the same sign in all, with a spread of 0.22 eV, or 7% of its mean size", "shift_of_the_barrier": "the same sign in all, with a spread of 0.01 eV"}, "relaxed_structure": {"r²SCAN": {"bonds_angstrom": {"N256": {"Mo64": 1.9, "Hf91": 2.09, "Hf84": 2.16, "Mo65": 2.54}}, "largest_move_of_a_host_atom_angstrom": {"within 5 Å": 0.17, "beyond": 0.07}, "near_atoms_angstrom": {"N256": [0.0, 0.0, 0.0], "Mo64": [0.12, -0.73, -1.75], "Hf91": [1.38, 0.64, 1.43], "Hf84": [-1.27, -1.46, 0.95], "Mo65": [0.35, 1.97, -1.57], "O78": [-2.6, -0.09, -0.01], "O97": [-0.04, -0.7, 2.55], "O83": [1.64, 2.3, 0.09], "O247": [2.85, -0.04, 0.17], "O82": [-1.44, 2.48, -0.46], "Mo61": [2.67, -0.1, -1.83], "Mo69": [-2.54, 1.31, -1.71], "O248": [2.08, -2.63, 0.42], "O107": [0.36, 1.83, 2.82], "Mo68": [-2.7, -1.32, -1.73], "O94": [-2.34, 1.69, 2.11], "O100": [-2.69, -0.78, 2.53]}}}, "other_minima_without_the_electronic_search": {"r²SCAN": [{"eV_higher": 0.27, "bonded_to": "three Mo and two Hf"}, {"eV_higher": 0.43, "bonded_to": "three Mo and two Hf"}, {"eV_higher": 0.51, "bonded_to": "two Hf and two Mo"}, {"eV_higher": 1.27, "bonded_to": "three Mo and two Hf"}]}, "electrons": {"HSE06": {"oxide_edges_nearest_the_defect_in_the_clean_stack_eV": {"valence": -3.96, "conduction": 1.72}, "those_edges_as_the_layer_of_defects_shifts_them_eV": {"valence": -3.92, "conduction": 1.76}, "peaks_that_it_adds_in_that_gap": [{"eV": -3.61, "state": "filled", "states_on_the_near_atoms": 0.9, "mostly_on": ["N256", "O247"]}], "bader_electrons_gained_by_the_electrode": -0.3, "bader_charges": {"N256": -1.55, "Mo64": 0.41, "Hf91": 2.71, "Hf84": 2.56, "Mo65": 0.67}, "their_changes_from_the_clean_stack": {"Mo64": 0.1, "Hf91": -0.05, "Hf84": -0.07, "Mo65": 0.11}, "spin_on_the_near_atoms_muB": 0.0, "shift_of_the_oxide's_bands_eV_by_distance_from_that_interface": {"5 Å": 0.03, "8 Å": 0.03, "11 Å": 0.02, "14 Å": 0.02, "17 Å": 0.01}}, "LAK": {"oxide_edges_nearest_the_defect_in_the_clean_stack_eV": {"valence": -3.34, "conduction": 1.47}, "those_edges_as_the_layer_of_defects_shifts_them_eV": {"valence": -3.3, "conduction": 1.5}, "peaks_that_it_adds_in_that_gap": [{"eV": -2.83, "state": "filled", "states_on_the_near_atoms": 0.9, "mostly_on": ["N256", "O247"]}], "bader_electrons_gained_by_the_electrode": -0.31, "bader_charges": {"N256": -1.57, "Mo64": 0.42, "Hf91": 2.72, "Hf84": 2.56, "Mo65": 0.67}, "their_changes_from_the_clean_stack": {"Mo64": 0.11, "Hf91": -0.04, "Hf84": -0.06, "Mo65": 0.12}, "spin_on_the_near_atoms_muB": 0.0, "shift_of_the_oxide's_bands_eV_by_distance_from_that_interface": {"5 Å": 0.03, "8 Å": 0.03, "11 Å": 0.02, "14 Å": 0.02, "17 Å": 0.01}}, "r²SCAN": {"oxide_edges_nearest_the_defect_in_the_clean_stack_eV": {"valence": -3.26, "conduction": 1.32}, "those_edges_as_the_layer_of_defects_shifts_them_eV": {"valence": -3.23, "conduction": 1.35}, "peaks_that_it_adds_in_that_gap": [{"eV": -2.72, "state": "filled", "states_on_the_near_atoms": 0.8, "mostly_on": ["N256", "O247"]}], "bader_electrons_gained_by_the_electrode": -0.29, "bader_charges": {"N256": -1.52, "Mo64": 0.41, "Hf91": 2.67, "Hf84": 2.51, "Mo65": 0.67}, "their_changes_from_the_clean_stack": {"Mo64": 0.1, "Hf91": -0.05, "Hf84": -0.06, "Mo65": 0.11}, "spin_on_the_near_atoms_muB": 0.0, "shift_of_the_oxide's_bands_eV_by_distance_from_that_interface": {"5 Å": 0.03, "8 Å": 0.03, "11 Å": 0.02, "14 Å": 0.02, "17 Å": 0.01}}, "PBEsol": {"oxide_edges_nearest_the_defect_in_the_clean_stack_eV": {"valence": -2.92, "conduction": 1.06}, "those_edges_as_the_layer_of_defects_shifts_them_eV": {"valence": -2.89, "conduction": 1.09}, "peaks_that_it_adds_in_that_gap": [{"eV": -2.61, "state": "filled", "states_on_the_near_atoms": 0.9, "mostly_on": ["N256", "O247"]}], "bader_electrons_gained_by_the_electrode": -0.26, "bader_charges": {"N256": -1.43, "Mo64": 0.39, "Hf91": 2.55, "Hf84": 2.39, "Mo65": 0.65}, "their_changes_from_the_clean_stack": {"Mo64": 0.08, "Hf91": -0.05, "Hf84": -0.07, "Mo65": 0.1}, "spin_on_the_near_atoms_muB": 0.0, "shift_of_the_oxide's_bands_eV_by_distance_from_that_interface": {"5 Å": 0.03, "8 Å": 0.03, "11 Å": 0.02, "14 Å": 0.01, "17 Å": 0.01}}}, "run_times": ["search of the defect's forms with the learned potential PET-MAD (255 atoms): 139 s on 16 vCPUs (Intel Xeon).", "relaxation with r²SCAN, 7 runs (255 atoms): 154 to 813 s each on 16 vCPUs (AMD EPYC).", "single point with r²SCAN, 4 runs (255 atoms): 250 to 1,104 s each on 32 vCPUs (AMD EPYC).", "relaxations with a learned potential, and not DFT (255 atoms): 12 s on one shared H100.", "single point with HSE06 (255 atoms): 253 s on one H100.", "single point with HSE06 (255 atoms): 294 s on one H200.", "single point with LAK, 2 runs (255 atoms): 1,454 to 1,455 s each on 32 vCPUs (AMD EPYC).", "single point with PBEsol, 2 runs (255 atoms): 464 to 654 s each on 32 vCPUs (AMD EPYC)."]}